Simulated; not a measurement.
{"formula": "Ba2CuScO4", "space_group": "P4/mmm", "property": "band gap under pressure", "method": {"name": "r²SCAN, from cells of slightly less and more volume with the shape and atoms relaxed, at 0 K", "program": "dft", "known_error": "In our tests of r²SCAN on nine mostly stiff crystals without moments, the gap's dE/d ln V was on average 1.0 eV from the measured one and its dE/dP 7 meV per GPa, though a soft crystal's error per GPa can be many times that."}, "notes": ["The remaining notes are on the crystal's structure and ground state.", "r²SCAN puts Cu's and Ag's filled d levels too high, so such a compound's gap is typically 0.8 to 1.5 eV too narrow, and can close."], "structure": {"cell": {"a": 4.132, "c": 7.957}, "sites": [["Ba", "2g", 0, 0, 0.2675], ["Cu", "1c", 0.5, 0.5, 0], ["Sc", "1d", 0.5, 0.5, 0.5], ["O", "2e", 0, 0.5, 0.5], ["O", "2h", 0.5, 0.5, 0.2244]], "relaxed_in": "r²SCAN", "starting_structure": "a calculated one from the Materials Project"}, "values": {"gap_slope_with_pressure_meV_per_GPa": 12.1, "gap_slope_with_log_volume_eV": -1.17, "least_direct_gap_slope_with_log_volume_eV": -1.46, "hydrostatic_bulk_modulus_GPa": 97.1}, "ground_state": {"method": "r²SCAN", "program": "dft", "energy_above_hull_meV_per_atom": 0, "band_gap_eV": 2.37, "magnetic_order": "none"}, "notes_on_the_results": {"notes": ["With 2% less and more volume (steps of 0.02 in ln V), and the shape and atoms relaxed, the pressure changes by +2.02 and −1.86 GPa, which is a bulk modulus of 97.1 GPa. Each 1% of volume changes a by 0.35% and c by 0.30%.", "The r²SCAN gap changes by +24 meV when squeezed and by −23 meV when stretched, so dE/d ln V is −1.17 eV and dE/dP is 12.1 meV per GPa.", "The least direct gap changes by +30 meV when squeezed and by −28 meV when stretched, so its dE/d ln V is −1.46 eV and its dE/dP is 15.0 meV per GPa."]}, "run_times": {"this_property": ["r²SCAN relaxation in a fixed cell, 5 runs (8 atoms, 294 k-points): from 12 s (2 steps) to 23 s (4 steps) on 4 vCPUs (AMD EPYC), summing to 86 s.", "r²SCAN single point with band energies, 3 runs (8 atoms, 64 k-points, bands at 26 k-points): 7 to 9 s each on 4 vCPUs (AMD EPYC), summing to 24 s.", "Together these used 7.3 vCPU-minutes."]}}